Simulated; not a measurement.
{"material": "amorphous Si₇₀Zr₁₈B₁₂ oxynitride with 68% N", "family": "silicate glasses and oxynitrides", "design": {"base": "Si", "second": "B", "second_percent": 12, "third": "Zr", "third_percent": 18, "fourth": null, "fourth_percent": 0, "nitrogen": 68}, "nominal_atomic_percent": {"B": 4.9, "N": 40.22, "O": 18.93, "Si": 28.6, "Zr": 7.35}, "method": "One cell of this glass, which learned potentials quenched from the melt and DFT then relaxed. One cell's values scatter about the glass's. Springs kept the hot anions from pairing. So fast a quench leaves more disorder than a real glass has, and the composition may really crystallise or unmix. VASP then calculated the cells in r²SCAN+rVV10 at one k-point, without spin. A cell counts as relaxed if no force is over 0.15 eV/Å. A learned potential proposes how the ions follow a strain or a field, and directions in which it slides are pinned. That can leave one cell's modulus a fifth too high. The moduli are Voigt's averages, an upper bound. Neighbours are counted within 1.32 times the cation's usual distance to its three nearest anions, and their means are over the cations. The mean bond length averages each kind of bond's median. The formation energy is from the elements' crystals and molecules, whose runs had their own cutoff and k-meshes, with no correction. The electrons' responses are plain r²SCAN's. The spectrum is of independent electrons on a finer mesh, with the empty bands raised by HSE06's shift. Tauc's line is fitted where α is 30,000 to 200,000 per cm, and no gap is given where it ends well below the cells' lowest transitions. The index is at 633 nm, from ε∞ in a finite field, with that spectrum's dispersion.", "check_against_measurements": {"summary": "Against measurements on dense films and bulk glasses of oxides and oxynitrides, this method's mean error, and its root-mean-square error in a change, were: density 1% low and 5% (45 cases); Young's modulus 18% low and 21% (29 cases); index 1% high and 3% (34 cases); dielectric constant κ 3% low and 37% (76 cases); Tauc gap 13% low and 23% (31 cases, and 1 with no value). Over amorphous materials of all sorts, they were 1% high and 2% for 50 bond lengths, and 1% high and 13% for 53 coordination numbers. No formation energy or thermal conductivity was compared.", "properties": {"density": {"bar": "met", "least_change_taken_as_resolved": "12%"}, "Young's modulus": {"bar": "missed, with an error in a change of 21% (23% among films), against a bar of 11% and 64% for predicting no change", "least_change_taken_as_resolved": "26%"}, "refractive index": {"bar": "missed, with an error in a change of 4.1% among films, against a bar of 3.5% and 19% for predicting no change", "least_change_taken_as_resolved": "7%"}, "dielectric constant κ": {"bar": "missed, with an error in a change of 37% (45% among films), against a bar of 15% and 90% for predicting no change", "least_change_taken_as_resolved": "45%"}, "Tauc gap": {"bar": "missed, with an error in a change of 23%, against a bar of 9% and 39% for predicting no change", "least_change_taken_as_resolved": "26%"}, "mean bond length": {"bar": "missed, with an error in a change of 2.7% among films, against a bar of 2% and 22% for predicting no change", "least_change_taken_as_resolved": "4%"}, "mean coordination number": {"bar": "missed, with an error in a change of 13% (15% among films), against a bar of 10% and 69% for predicting no change", "least_change_taken_as_resolved": "17%"}}}, "caution": "Some of these results are doubtful; see the notes after them.", "atoms_in_the_cell": {"B": 5, "N": 39, "O": 19, "Si": 28, "Zr": 7}, "density_g_per_cm3": 3.225, "youngs_modulus_gpa": 161.326, "mean_coordination": 4.15, "mean_bond_length_angstrom": 1.797, "formation_energy_ev_per_atom": -1.718, "bulk_modulus_gpa": 133.08, "shear_modulus_gpa": 62.146, "failures": [], "structure_from_the_learned_potential": {"cubic_cell_side_angstrom": 10.636, "positions_angstrom": {"B": [[2.655, 2.231, 4.694], [7.776, 3.751, 8.74], [0.335, 4.548, 6.028], [3.033, 5.161, 10.404], [7.867, 4.946, 0.275]], "N": [[7.333, 6.251, 0.632], [5.581, 8.355, 0.028], [4.563, 7.16, 8.359], [3.736, 3.952, 10.283], [10.361, 9.824, 5.529], [7.455, 8.602, 1.804], [7.524, 0.99, 1.249], [0.001, 7.008, 5.376], [8.979, 1.387, 5.739], [2.947, 5.111, 7.48], [9.032, 0.165, 8.241], [7.17, 4.306, 9.778], [1.74, 5.555, 9.83], [1.287, 2.955, 8.423], [0.076, 8.079, 0.254], [3.976, 6.155, 0.47], [3.224, 6.479, 3.524], [7.604, 9.673, 6.574], [0.243, 5.222, 7.339], [1.584, 10.067, 1.564], [7.541, 10.608, 3.794], [4.895, 0.093, 1.762], [3.566, 1.448, 8.569], [2.664, 10.062, 4.763], [7.245, 2.935, 4.9], [2.93, 2.648, 6.086], [10.048, 3.689, 5.404], [2.669, 1.557, 0.633], [4.49, 4.889, 5.267], [0.125, 8.199, 3.172], [9.282, 2.062, 3.066], [3.668, 2.356, 3.732], [1.626, 6.537, 1.647], [1.269, 1.652, 4.297], [8.511, 3.187, 7.795], [0.353, 4.175, 2.821], [8.297, 3.958, 1.324], [7.943, 8.786, 9.53], [3.487, 9.821, 10.042]], "O": [[5.824, 5.12, 2.631], [1.811, 7.525, 7.5], [5.929, 10.494, 8.649], [5.393, 9.478, 5.018], [1.587, 4.749, 5.272], [9.589, 10.127, 1.692], [9.061, 5.927, 3.02], [3.749, 8.452, 1.874], [5.907, 7.052, 4.341], [8.207, 8.22, 4.49], [3.801, 7.53, 5.877], [9.763, 2.124, 0.167], [10.078, 5.463, 0.517], [3.856, 9.786, 7.209], [1.325, 0.724, 6.918], [9.963, 7.748, 7.897], [5.706, 2.746, 2.047], [5.329, 2.031, 10.435], [0.789, 0.118, 9.601]], "Si": [[7.416, 9.89, 8.317], [9.106, 10.554, 6.502], [0.343, 6.907, 6.988], [8.589, 3.004, 6.098], [3.196, 6.931, 1.922], [1.204, 0.152, 5.337], [4.627, 7.231, 9.933], [8.716, 2.258, 1.421], [4.495, 9.41, 0.79], [3.67, 2.26, 10.122], [4.271, 10.496, 8.606], [8.016, 10.166, 2.141], [9.971, 8.362, 4.628], [3.093, 4.33, 6.009], [0.704, 6.472, 0.292], [1.5, 4.662, 8.366], [2.314, 1.922, 7.496], [5.86, 1.341, 1.21], [2.046, 0.078, 0.074], [10.628, 2.881, 3.866], [0.229, 9.053, 1.742], [7.043, 9.4, 4.985], [4.446, 6.472, 4.646], [9.669, 4.816, 1.988], [3.277, 6.811, 7.421], [3.894, 9.32, 5.658], [7.231, 7.979, 0.219], [8.138, 1.514, 4.251]], "Zr": [[5.453, 3.542, 3.973], [7.274, 6.777, 2.863], [2.969, 0.625, 2.702], [10.029, 9.072, 9.279], [10.229, 1.8, 8.979], [1.049, 6.195, 3.637], [5.547, 4.37, 0.681]]}}, "structure_relaxed_by_dft": {"cubic_cell_side_angstrom": 10.624, "positions_angstrom": {"B": [[2.642, 2.241, 4.691], [7.761, 3.74, 8.721], [0.332, 4.549, 6.014], [3.024, 5.172, 10.394], [7.848, 4.946, 0.264]], "N": [[7.3, 6.244, 0.63], [5.572, 8.368, 0.029], [4.563, 7.171, 8.34], [3.729, 3.964, 10.281], [10.354, 9.797, 5.52], [7.462, 8.58, 1.807], [7.515, 0.975, 1.242], [10.621, 6.982, 5.364], [8.981, 1.376, 5.735], [2.957, 5.097, 7.48], [9.008, 0.161, 8.227], [7.158, 4.312, 9.753], [1.738, 5.56, 9.809], [1.291, 2.947, 8.415], [0.09, 8.072, 0.255], [3.963, 6.175, 0.462], [3.223, 6.471, 3.526], [7.596, 9.637, 6.565], [0.246, 5.21, 7.329], [1.58, 10.06, 1.56], [7.532, 10.577, 3.794], [4.886, 0.103, 1.776], [3.571, 1.45, 8.566], [2.65, 10.046, 4.757], [7.238, 2.91, 4.901], [2.942, 2.646, 6.077], [10.037, 3.684, 5.392], [2.661, 1.562, 0.63], [4.508, 4.903, 5.272], [0.139, 8.18, 3.162], [9.264, 2.048, 3.058], [3.642, 2.374, 3.712], [1.633, 6.504, 1.646], [1.265, 1.646, 4.297], [8.511, 3.159, 7.795], [0.352, 4.151, 2.804], [8.276, 3.952, 1.312], [7.938, 8.782, 9.531], [3.472, 9.803, 10.036]], "O": [[5.812, 5.124, 2.644], [1.807, 7.514, 7.483], [5.916, 10.474, 8.635], [5.374, 9.486, 5.029], [1.6, 4.746, 5.257], [9.58, 10.112, 1.68], [9.089, 5.928, 3.004], [3.743, 8.449, 1.891], [5.915, 7.081, 4.348], [8.214, 8.199, 4.477], [3.795, 7.528, 5.869], [9.742, 2.128, 0.151], [10.066, 5.457, 0.508], [3.826, 9.775, 7.205], [1.318, 0.731, 6.913], [9.942, 7.736, 7.888], [5.735, 2.745, 2.072], [5.324, 2.052, 10.445], [0.788, 0.125, 9.583]], "Si": [[7.404, 9.865, 8.304], [9.099, 10.526, 6.491], [0.335, 6.891, 6.983], [8.581, 2.992, 6.094], [3.199, 6.926, 1.923], [1.196, 0.144, 5.336], [4.617, 7.25, 9.915], [8.702, 2.248, 1.417], [4.486, 9.409, 0.803], [3.662, 2.278, 10.11], [4.259, 10.478, 8.601], [8.008, 10.146, 2.138], [9.966, 8.342, 4.614], [3.106, 4.329, 6.002], [0.71, 6.464, 0.29], [1.501, 4.653, 8.358], [2.322, 1.923, 7.489], [5.858, 1.343, 1.224], [2.038, 0.084, 0.068], [10.613, 2.863, 3.854], [0.235, 9.044, 1.738], [7.024, 9.367, 4.979], [4.453, 6.476, 4.638], [9.658, 4.792, 1.97], [3.276, 6.799, 7.415], [3.874, 9.31, 5.657], [7.216, 7.968, 0.225], [8.125, 1.496, 4.247]], "Zr": [[5.44, 3.535, 3.989], [7.288, 6.768, 2.873], [2.951, 0.642, 2.69], [10.02, 9.057, 9.276], [10.211, 1.802, 8.953], [1.045, 6.179, 3.63], [5.547, 4.355, 0.695]]}}, "notes_on_the_results": {"known_limit": "Over the 6 cells of amorphous Si₇₀Zr₁₈B₁₂ oxynitride with 68% N, 2 of the 29 B atoms have only two neighbours. The learned potential's fast quench often leaves such atoms, so boron's coordination here, and the properties that depend on it, needn't be a real glass's."}, "run_times": ["melt and quench on the learned potential PET-MAD-S 1.6 (with VASP's single points, to correct its pressure), 6 runs (98 to 103 atoms): 6,443 to 6,654 s each on 4 vCPUs (AMD EPYC).", "r²SCAN+rVV10 relaxation in VASP, 6 runs (98 to 103 atoms): 256 to 474 s each on 16 vCPUs (AMD EPYC, Intel Xeon).", "r²SCAN response to a field in VASP, 4 runs (98 to 103 atoms): 1,259 to 1,811 s each on 16 vCPUs (AMD EPYC).", "r²SCAN+rVV10 force constants in VASP, 4 runs (98 to 103 atoms): 451 to 844 s each on 16 vCPUs (AMD EPYC).", "r²SCAN+rVV10 elastic constants in VASP, 6 runs (98 to 103 atoms): 709 to 1,023 s each on 16 vCPUs (AMD EPYC).", "HSE06 levels in VASP, 4 runs (98 to 103 atoms): 119 to 169 s each on 16 vCPUs (AMD EPYC, Intel Xeon).", "r²SCAN optical spectrum in VASP, 4 runs (98 to 103 atoms): 558 to 1,055 s each on 16 vCPUs (AMD EPYC)."]}